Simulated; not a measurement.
{"formula": "LaPd5P", "space_group": "P4/mmm", "property": "orbital make-up of the electronic states", "method": {"name": "r²SCAN, with Löwdin's projections of the states", "program": "our DFT code", "known_error": "In our tests on 61 crystals, our DFT code and VASP agreed within 0.05 eV on a centre and 1 point on a share nine times in ten, but another choice of orbitals often changes a share by 10 to 60% of itself, and typically moves a centre by 0.1 eV, or by 0.3 for an early metal's d and 0.7 for a metal's p."}, "notes": ["Our DFT code projects the states on free atoms' orbitals, made orthogonal by Löwdin's method, and our own script averages over energy, so counts and shares are approximate.", "A shell's centre is the mean energy of the middle 80% of its filled states, over all its element's atoms, and its marks are the means around their 10% and 90% points. Its count includes its share of the bonds, so a formally empty shell has one too.", "Energies are from the Fermi level, and states are counted down to −12 eV, or −17 for La 5d and P 3p. A shell may have gaps between its marks, so its centre is a mean and needn't be a level. Weight in a distant band can pull a mark far out, and the centre too.", "Densities of states are of both spins, and are converged to about 5%, except beside narrow peaks and in dips. Those at the Fermi level are averaged over about 0.1 eV, so beside a steep edge they take in its tail.", "The rest of the states lies in shells that aren't named, such as most elements' outer s, or in no orbital, as between the atoms. Most metals' empty p shells aren't projected on, so their neighbours' counts and shares take in part of that weight.", "The d shell of La is wide enough to take in part of the neighbours' states, so its weight in the filled states and at the Fermi level can be too high.", "The f shell of La is empty in the free atom, so its count is mixed in from other states, and its weight in the filled states and at the Fermi level depends much on the projection."], "structure": {"cell": {"a": 4.09, "c": 7.176}, "sites": [["La", "1a", 0, 0, 0], ["Pd", "1c", 0.5, 0.5, 0], ["Pd", "4i", 0, 0.5, 0.3069], ["P", "1d", 0.5, 0.5, 0.5]], "relaxed_in": "r²SCAN", "starting_structure": "a calculated one from the Alexandria database"}, "values": {"filled_shells": {"La 5d": {"electrons_per_atom": 2.2, "centre_eV": -3.39, "lower_mark_eV": -5.1, "upper_mark_eV": -1.1}, "La 4f": {"electrons_per_atom": 0.2, "centre_eV": -3.04, "lower_mark_eV": -4.5, "upper_mark_eV": -1.3}, "Pd 4d": {"electrons_per_atom": 9.2, "centre_eV": -3.42, "lower_mark_eV": -5.1, "upper_mark_eV": -1.9}, "P 3p": {"electrons_per_atom": 3.5, "centre_eV": -5.26, "lower_mark_eV": -6.6, "upper_mark_eV": -1.2}}, "states_at_the_fermi_level_per_eV_per_atom": 0.38, "mean_states_per_eV_per_atom_in_ranges_from_the_fermi_level": {"−1.5 to 0 eV": 0.31, "−0.3 to 0 eV": 0.26, "0 to 0.3 eV": 0.54, "0 to 1.5 eV": 0.35}, "shares_at_the_fermi_level_percent": {"Pd 4d": 37, "P 3p": 20, "La 5d": 11, "La 4f": 1, "the rest": 30}, "states_at_the_fermi_level_per_eV_per_atom_of_its_element": {"La 5d": 0.3, "La 4f": 0.03, "Pd 4d": 0.2, "P 3p": 0.55}}, "ground_state": {"method": "r²SCAN", "program": "our DFT code", "energy_above_hull_meV_per_atom": 97, "magnetic_order": "none"}, "notes_on_the_results": {"notes": ["Within 1.5 eV of the Fermi level the density of states, per eV and atom and averaged over about 0.1 eV, is highest (0.85) at the lower end of that range. Within 1.5 eV of the Fermi level it is lowest (0.14) at +0.75 eV."]}, "run_times": {"this_property": ["Our DFT code, r²SCAN single point with density of states (7 atoms, 405 k-points, 2,304-point k-mesh for the density of states): 71 s on 4 vCPUs (Intel Xeon)."]}}